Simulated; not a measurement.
{"formula": "NaVWO6", "space_group": "Cm", "property": "effective masses", "method": {"name": "r²SCAN without spin–orbit coupling or phonons, as the bare bands' conductivity masses, averaged over each edge's carriers at 300 K", "program": "The DFT code and BoltzTraP2 26.3.1"}, "notes": ["A carrier's mass is the harmonic mean over directions.", "The distance to the next band is the least at one k-point, among the states within 0.1 eV of the edge.", "Values are capped at 50 mₑ. A heavier mass is only rough, and the interpolation's noise can make it far too light.", "Coordinates of k are in the reciprocal axes of the conventional cell.", "The remaining notes are on the crystal's structure and ground state.", "In a chromate or an alkali metal's vanadate, the gap in r²SCAN can be too wide, as four were by 15 to 23% in our tests."], "caution": "Some of these results are doubtful; see the notes after them.", "values": {"electron_mass_mₑ": 9.5, "electron_masses_by_direction_mₑ": {"along b": 3.6, "at 5° from a": 33, "at 5° from the normal to the ab plane": "over 50"}, "electron_density_of_states_mass_mₑ": 24, "effective_density_of_conduction_states_at_300_K_per_cm3": 2.9e+21, "conduction_bottom_at": "near k = (0.64, 0.43, −0.65)", "distance_to_the_next_conduction_band_eV": 0.6, "hole_mass_mₑ": 6.1, "hole_masses_by_direction_mₑ": {"at 11° from a": 3.1, "at 11° from the normal to the ab plane": 12, "along b": 12}, "hole_density_of_states_mass_mₑ": 13, "effective_density_of_valence_states_at_300_K_per_cm3": 1.2e+21, "valence_top_at": "zone-boundary point k = (0.5, 0.5, −0.5)", "distance_to_the_next_valence_band_eV": 0.06}, "structure": {"cell": {"a": 9.437, "b": 3.667, "c": 7.224, "beta": 112.26}, "sites": [["Na", "2a", 0, 0, 0], ["V", "2a", 0.1894, 0, 0.6539], ["W", "2a", 0.8241, 0, 0.3832], ["O", "2a", 0.0248, 0, 0.6902], ["O", "2a", 0.3166, 0, 0.4574], ["O", "2a", 0.3223, 0, 0.8743], ["O", "2a", 0.674, 0, 0.1527], ["O", "2a", 0.703, 0, 0.5775], ["O", "2a", 0.984, 0, 0.3159]], "relaxed_in": "r²SCAN", "starting_structure": "a calculated one from the Alexandria database"}, "ground_state": {"method": "r²SCAN", "program": "dft", "energy_above_hull_meV_per_atom": 14, "magnetic_order": "none"}, "notes_on_the_results": {"notes": ["The conduction band comes within 0.02 eV of its bottom at the zone-boundary point k = (0.5, 0.5, −0.5) too.", "Electrons, whose edge lies at a point near k = (0.64, 0.43, −0.65): 3.56 mₑ along b, 33.2 at 5° from a and 310 at 5° from the normal to the ab plane, with a harmonic mean of 9.55. Their band comes within 0.02 eV of that edge at the zone-boundary point k = (0.5, 0.5, −0.5), where the gap counts as direct. Their density-of-states mass, with all bands and valleys, is 23.9 mₑ. At the edge's own wavevector, the next band lies 0.68 eV higher. Among the states within 0.1 eV of the edge, that vertical distance falls to about 0.60 eV."], "on_the_method": {"known_error": "We have no test on bands as narrow as its electrons' and holes', whose masses depend strongly on the functional, and whose real carriers often hop as small polarons."}}, "run_times": {"this_property": ["r²SCAN single point with band energies, 3 runs (9 atoms, 100 k-points): from 6 s (bands at 2 k-points) to 15 s (bands at 134 k-points) on 4 vCPUs (AMD EPYC), summing to 34 s.", "r²SCAN single point with band energies, 3 runs (9 atoms, 100 k-points): from 6 s (bands at 301 k-points) to 16 s (bands at 320 k-points) on 16 vCPUs, summing to 38 s.", "BoltzTraP2, band interpolation and Boltzmann transport (9 atoms, 3 bands, 527 irreducible k-points): 9 s on 4 vCPUs (AMD EPYC).", "Together these used 13 vCPU-minutes."]}}